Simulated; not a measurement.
{"title": "First ligand exchange, on amorphous Al₂O₃ with 7.2 OH per nm²: TiCl₄ binds at O–H and loses Cl as HCl", "sort": "first ligand exchange", "process": "Steps of this sort occur in a precursor's half-cycle of atomic layer deposition. These molecules and this surface are one of many combinations that were calculated for comparison, and need not be a working process.", "equation": "O–H* + TiCl₄ → O–TiCl₃* + HCl", "notation": "A star marks what is bound to the surface.", "surface": "amorphous Al₂O₃ with 7.2 OH per nm²", "molecules": ["TiCl₄, titanium tetrachloride", "HCl, hydrogen chloride"], "series": [{"series": "on several surfaces: TiCl₄ binds at X–H and loses Cl as HCl", "what_changes": "the surface", "here": "amorphous Al₂O₃ with 7.2 OH per nm²"}, {"series": "on amorphous Al₂O₃ with 7.2 OH per nm²: MCl₄ binds at O–H and loses Cl as HCl", "what_changes": "the central atom M", "here": "Ti"}, {"series": "on amorphous Al₂O₃ with 7.2 OH per nm²: TiL₄ binds at O–H and loses L as HL", "what_changes": "the ligand L", "here": "Cl"}], "method": {"slab": "The slab was cut from a glass that the learned potential PET-MAD-S 1.6 quenched from the melt, and that r²SCAN+rVV10 relaxed to zero stress. Its lower part is held, and carries three split water molecules. That potential placed the water, and annealed the slab, and r²SCAN+rVV10 then chose among several forms. This is one patch of 1.1 nm² of one glass, whose sites differ from each other and from other patches'. For this record DFT relaxed all but the 52 held atoms of the slab's 111 (Al₃₆H₁₄O₆₁), in a periodic cell of 10.36 by 10.70 Å at 90° (1.11 nm²) that is 27.5 Å high.", "dft": "Plane-wave PAW DFT in our DFT code, with a cutoff of 540 eV (around which the plane waves fade out), the Γ point alone, Gaussian smearing of 0.01 eV and a dipole correction. Each gas is one molecule in a box, at the same cutoff. Structures were converged on r²SCAN+rVV10's own forces, to 0.03 eV/Å unless a doubt says otherwise, by our optimiser, in which a learned potential only chooses the next point. Each energy is then a single point with a search for lower electronic states, magnetic ones included. The values in HSE06-D3(BJ), rev-vdW-DF2, RPBE and ωB97M-V are such single points on r²SCAN+rVV10's structures, and not those methods' own minima or saddles. RPBE has no dispersion term, so can put a state that dispersion binds, as it does a large adsorbed molecule, far too high.", "search": "Paths were searched with the potential PET-MAD (PET-MAD-S 1.6, learned from r²SCAN without spin), with D3(BJ) added. From 32 choices of reacting atoms it relaxed 224 poses with the bonds half made, tried to climb from 35 of them to saddles, and drove the bonds from 20 other starts, and found 33 paths, repeats included. The choices were of these sorts: at an OH bonded to one Al, with that group's own hydrogen; at an OH bonded to two Al, with that group's own hydrogen; at an OH bonded to two Al, with the proton of a neighbour, an OH bonded to one Al; at an OH bonded to two Al, with the proton of a neighbour, an OH bonded to two Al; at an OH bonded to one Al, with the proton of a neighbour, an OH bonded to two Al; at an OH bonded to two Al, with that group's own hydrogen, from a start that also touches an O atom bonded to three Al; at an OH bonded to two Al, with that group's own hydrogen, from a start that also touches an OH bonded to one Al; at an OH bonded to one Al, with that group's own hydrogen, from a start that also touches an OH bonded to two Al. A second learned potential made 172 further searches for saddles and relaxed 200 poses of the adsorbed gas. 8 of the lowest paths were then tried in DFT. The record gives one that runs downhill from the gas if there is one, and otherwise the lowest, preferring those without side reactions. Each saddle has a negative curvature in DFT, and was followed down on both sides. A lower path, or another reaction altogether, may exist. Any barrier between the gas and the path's start wasn't searched for in DFT.", "zero_point_terms": "They are harmonic, from the vibrations of 11 atoms at and around the reacting bonds, with all the others held. Each is for r²SCAN+rVV10's own states, and needn't suit a method whose value is between others.", "warnings": "The optimiser's points go through the program's interface for dynamics, which can warn of a trajectory's energy whenever the search jumps to an unrelated structure. A real change of electronic state at a given structure shows against its single point, and is then listed as a doubt."}, "known_errors": ["This sort of step missed our check against measurements. Against 4 measured apparent activation energies, of silanes with silica's OH and of water with Al–CH₃, with zero-point terms added, r²SCAN+rVV10 was off by 0.27 eV on average (31% of their mean size), and too low in 2. On the same structures the error was 0.26 eV (30%) in HSE06-D3(BJ), 0.28 eV (33%) in rev-vdW-DF2, 0.48 eV (56%) in RPBE. Of 5 differences over 0.3 eV between those cases, r²SCAN+rVV10 had the right sign in 3, and was off by 0.45 eV (55%) on average. One reference was measured in supercritical CO₂, and one is our slope through two measured rates. No barrier of a metal precursor, or on a nitride, was checked. As a rough test of energies, one molecule's ligand exchanges in r²SCAN+rVV10 released this share of a whole cycle's measured heat, which includes the film's condensation: 72% for Al₂O₃.", "In 97 random steps of this kind, searched with one potential, a second search with twice the tries found a path more than 0.1 eV lower, or one with no barrier, in 16, where barriers averaged 0.9 eV. Three slower ones hadn't ended, and neither search can find a mechanism that wasn't among its routes.", "On our structures, mostly of non-metals, VASP's single points repeated 133 of r²SCAN+rVV10's barriers to 0.008 eV on average (1% of their mean size), and 159 reaction energies to 0.012 eV (1%). A finer k-mesh moved such values by under 0.01 eV on average (under 1%), and by 0.17 eV at most.", "Energies are electronic ones, extrapolated to no smearing, with no zero-point, thermal or entropy terms and no spin–orbit coupling. They hold for this slab and coverage, and the slab's size wasn't varied for this case."], "doubts": ["Some of these results are doubtful; see the notes after them."], "reacting_bonds": {"site_and_mechanism": "at an OH bonded to one Al, with that group's own hydrogen", "bonds_to_form": ["H107–Cl113", "Ti112–O106"], "bonds_to_break": ["O106–H107"], "bonds_free_to_break_or_stay": ["Ti112–Cl113"]}, "outcome": "One saddle was found on the path.", "values": [{"quantity": "barrier", "definition": "The energy of the saddle less that of the adsorbed complex. The path itself starts 0.33 eV above the latter, and no barrier between those two was calculated.", "eV": {"r²SCAN+rVV10": 0.68, "HSE06-D3(BJ)": 0.67, "rev-vdW-DF2": 0.55, "RPBE": 0.01, "ωB97M-V": 0.84}, "agreement": "The slab's 4 methods with dispersion span 0.29 eV, or 43% of r²SCAN+rVV10's value.", "zero_point_term_to_add_eV": {"r²SCAN+rVV10": -0.11}}, {"quantity": "saddle's energy from the gas", "definition": "The energy of the saddle less that of the reactants apart. It's negative where the saddle lies below the gas's level.", "eV": {"r²SCAN+rVV10": -0.92, "HSE06-D3(BJ)": -1.08, "rev-vdW-DF2": -0.73, "RPBE": 0.4, "ωB97M-V": -0.86}, "agreement": "The slab's 4 methods with dispersion agree on the sign, and span 0.35 eV, or 38% of r²SCAN+rVV10's value. RPBE, without dispersion, has the opposite sign to r²SCAN+rVV10.", "zero_point_term_to_add_eV": {"r²SCAN+rVV10": -0.03}}, {"quantity": "reverse barrier", "definition": "The energy of the saddle less that of the path's end.", "eV": {"r²SCAN+rVV10": 0.27, "HSE06-D3(BJ)": 0.33, "rev-vdW-DF2": 0.31, "RPBE": 0.46, "ωB97M-V": 0.44}, "agreement": "The slab's 4 methods with dispersion span 0.17 eV, or 63% of r²SCAN+rVV10's value.", "zero_point_term_to_add_eV": {"r²SCAN+rVV10": 0.0}}, {"quantity": "largest rise", "definition": "Each method's own largest rise from one state to a later one, between the reactants and the products, among the states that it calculated. In r²SCAN+rVV10 it's from the adsorbed complex to the saddle.", "eV": {"r²SCAN+rVV10": 0.68, "HSE06-D3(BJ)": 0.67, "rev-vdW-DF2": 0.55, "RPBE": 0.4, "ωB97M-V": 0.84}, "agreement": "The slab's 4 methods with dispersion span 0.29 eV, or 43% of r²SCAN+rVV10's value.", "zero_point_term_to_add_eV": {"r²SCAN+rVV10": -0.11}}, {"quantity": "adsorption energy", "definition": "The energy of the adsorbed complex less that of the reactants apart. It's negative where the gas binds, before it reacts. Only places near the reacting sites were searched.", "eV": {"r²SCAN+rVV10": -1.6, "HSE06-D3(BJ)": -1.75, "rev-vdW-DF2": -1.27, "RPBE": 0.39, "ωB97M-V": -1.71}, "agreement": "The slab's 4 methods with dispersion agree on the sign, and span 0.48 eV, or 30% of r²SCAN+rVV10's value. RPBE, without dispersion, has the opposite sign to r²SCAN+rVV10.", "zero_point_term_to_add_eV": {"r²SCAN+rVV10": 0.08}}, {"quantity": "reaction energy", "definition": "The energy of the products apart less that of the reactants apart. It's negative where the step releases energy. The surface after was relaxed from this path's end, and may not be in its lowest form.", "eV": {"r²SCAN+rVV10": -0.95, "HSE06-D3(BJ)": -1.19, "rev-vdW-DF2": -0.82, "RPBE": -0.23, "ωB97M-V": -1.12}, "agreement": "The slab's 4 methods with dispersion agree on the sign, and span 0.37 eV, or 39% of r²SCAN+rVV10's value. RPBE, without dispersion, has the same sign as r²SCAN+rVV10.", "zero_point_term_to_add_eV": {"r²SCAN+rVV10": -0.08}}, {"quantity": "reaction energy before anything leaves", "definition": "The energy of the path's end less that of the reactants apart.", "eV": {"r²SCAN+rVV10": -1.19, "HSE06-D3(BJ)": -1.41, "rev-vdW-DF2": -1.04, "RPBE": -0.06, "ωB97M-V": -1.3}, "agreement": "The slab's 4 methods with dispersion agree on the sign, and span 0.37 eV, or 31% of r²SCAN+rVV10's value. RPBE, without dispersion, has the same sign as r²SCAN+rVV10.", "zero_point_term_to_add_eV": {"r²SCAN+rVV10": -0.03}}, {"quantity": "desorption energy of what leaves", "definition": "The energy of the products apart less that of the path's end. It includes the surface's relaxation afterwards, and no barrier to it was searched for.", "eV": {"r²SCAN+rVV10": 0.24, "HSE06-D3(BJ)": 0.23, "rev-vdW-DF2": 0.22, "RPBE": -0.17, "ωB97M-V": 0.19}, "agreement": "The slab's 4 methods with dispersion agree on the sign, and span 0.05 eV, or 21% of r²SCAN+rVV10's value. RPBE, without dispersion, has the opposite sign to r²SCAN+rVV10.", "zero_point_term_to_add_eV": {"r²SCAN+rVV10": -0.05}}], "rate_constants": {"about": "log₁₀ of rates in s⁻¹ over one saddle at one site, by harmonic transition-state theory. Each takes its method's energies, and r²SCAN+rVV10's quantum vibrations of the atoms that the zero-point terms cover, with those under 50 cm⁻¹ raised to that. The spread is that of the methods with dispersion. It isn't the whole error, since tunnelling, other paths, anharmonic motion and the other atoms' entropy are left out. None is given where a barrier is too low for the theory, or from a molecule that the method binds by under 3kT. They haven't been checked against measurements, and aren't rates of growth or etching.", "tables": [{"of": "From the adsorbed complex over the saddle. The molecule can desorb instead, so this doesn't rank gases by how readily they react.", "rates": [{"celsius": 100, "log10_per_second": {"r²SCAN+rVV10": 5.5, "HSE06-D3(BJ)": 5.6, "rev-vdW-DF2": 7.2, "RPBE": null, "ωB97M-V": 3.2}, "spread_in_decades": 4.0}, {"celsius": 200, "log10_per_second": {"r²SCAN+rVV10": 7.1, "HSE06-D3(BJ)": 7.2, "rev-vdW-DF2": 8.5, "RPBE": null, "ωB97M-V": 5.3}, "spread_in_decades": 3.2}, {"celsius": 300, "log10_per_second": {"r²SCAN+rVV10": 8.2, "HSE06-D3(BJ)": 8.3, "rev-vdW-DF2": 9.3, "RPBE": null, "ωB97M-V": 6.7}, "spread_in_decades": 2.6}, {"celsius": 400, "log10_per_second": {"r²SCAN+rVV10": 8.9, "HSE06-D3(BJ)": 9.0, "rev-vdW-DF2": 9.9, "RPBE": null, "ωB97M-V": 7.7}, "spread_in_decades": 2.2}]}, {"of": "Backwards from the path's end over the saddle. The molecule can desorb instead, so this doesn't rank gases by how readily they react.", "rates": [{"celsius": 100, "log10_per_second": {"r²SCAN+rVV10": 8.1, "HSE06-D3(BJ)": 7.3, "rev-vdW-DF2": 7.6, "RPBE": null, "ωB97M-V": 5.9}, "spread_in_decades": 2.2}, {"celsius": 200, "log10_per_second": {"r²SCAN+rVV10": 8.8, "HSE06-D3(BJ)": 8.2, "rev-vdW-DF2": 8.4, "RPBE": null, "ωB97M-V": 7.1}, "spread_in_decades": 1.7}, {"celsius": 300, "log10_per_second": {"r²SCAN+rVV10": 9.3, "HSE06-D3(BJ)": 8.8, "rev-vdW-DF2": 9.0, "RPBE": null, "ωB97M-V": null}}, {"celsius": 400, "log10_per_second": {"r²SCAN+rVV10": 9.6, "HSE06-D3(BJ)": 9.2, "rev-vdW-DF2": null, "RPBE": null, "ωB97M-V": null}}]}]}, "notes": ["A separate search over sites and conformers found no product of this equation alone that lies more than 0.05 eV below this path's."], "states": {"about": "All of these are r²SCAN+rVV10's, unless a key names another method. An atom's number is its place in the cell, and a bonded neighbour is any atom within about 1.3 times the sum of the covalent radii, which at a saddle can be a mere contact. Energies count from the surface before the step, with any arriving gas far away. An imaginary wavenumber is from DFT's curvature along a direction that the optimiser's model gave, so its size is a lower limit. Stiff vibrations are the harmonic ones above 1300 cm⁻¹, of the atoms around the reacting bonds alone. A slab's gap and edges are those of the whole thin slab at its k-points, surface states and underside included, so they aren't the material's own. Where a molecule has no bound empty level, its LUMO is a state of its box. The dipole is the whole cell's, and is positive where its positive end is on top.", "in_order": [{"state": "the surface before the step", "is": "a minimum", "lengths_Å": {"O106–H107": 0.96}, "stiff_vibrations_per_cm": [1419, 2187, 3923], "bonded_neighbours_Å": {"O106": "H107 0.96, Al75 1.71", "H107": "O106 0.96"}, "bader_charges_e": {"O106": -1.44, "H107": 0.57}, "gap_eV": {"r²SCAN+rVV10": 4.59, "HSE06-D3(BJ)": 5.68}, "band_edges_from_the_vacuum_eV": {"r²SCAN+rVV10": {"highest_filled": -6.72, "lowest_empty": -2.14}, "HSE06-D3(BJ)": {"highest_filled": -7.6, "lowest_empty": -1.92}}, "dipole_e_Å": -0.24}, {"state": "the arriving gas", "is": "a molecule of TiCl₄", "lengths_Å": {"Ti112–Cl113": 2.17}, "bonded_neighbours_Å": {"Ti112": "Cl116 2.17, Cl113 2.17, Cl114 2.17, Cl115 2.17", "Cl113": "Ti112 2.17"}, "bader_charges_e": {"Ti112": 2.03, "Cl113": -0.51}, "homo_lumo_gap_eV": {"r²SCAN+rVV10": 4.07, "HSE06-D3(BJ)": 5.11}}, {"state": "the adsorbed complex", "is": "a minimum off the path, the lowest that was found with the gas whole, which may lie at another site", "energy_eV": -1.6, "lengths_Å": {"Ti112–Cl113": 2.2, "Ti112–O106": 2.12, "Ti112–O69": 2.44}, "stiff_vibrations_per_cm": [1335, 2612, 3707], "bonded_neighbours_Å": {"O69": "Al80 1.78, Al68 1.78, Ti112 2.44", "O106": "H107 0.97, Al75 1.81, Ti112 2.12", "Ti112": "O106 2.12, O69 2.44, Cl113 2.20, Cl116 2.26, Cl115 2.28, Cl114 2.31", "Cl113": "Ti112 2.20"}, "bader_charges_e": {"O69": -1.63, "O106": -1.38, "Ti112": 2.15, "Cl113": -0.49, "sum over the atoms from the gas": -0.14}, "gap_eV": {"r²SCAN+rVV10": 2.61, "HSE06-D3(BJ)": 3.96}, "dipole_e_Å": -0.69, "other_bonds_since_the_reactants": "O69–Ti112 formed"}, {"state": "the path's start", "is": "a minimum", "energy_eV": -1.27, "lengths_Å": {"H107–Cl113": 2.27, "Ti112–O106": 2.0, "O106–H107": 0.97, "Ti112–Cl113": 2.36}, "other_bonds_since_the_reactants": "O69–H108 formed, and O79–H108 parted"}, {"state": "the saddle", "is": "a saddle", "energy_eV": -0.92, "lengths_Å": {"H107–Cl113": 1.69, "Ti112–O106": 1.84, "O106–H107": 1.11, "Ti112–Cl113": 3.13}, "angles_deg": {"O106–H107–Cl113": 161, "Ti112–Cl113–H107": 43, "H107–O106–Ti112": 95, "Cl113–Ti112–O106": 61}, "imaginary_wavenumber_per_cm": 86, "stiff_vibrations_per_cm": [1358, 1629, 2692], "bonded_neighbours_Å": {"O106": "H107 1.11, Ti112 1.84, Al75 1.85", "H107": "O106 1.11, Cl113 1.69", "Ti112": "O106 1.84, Cl114 2.17, Cl115 2.18, Cl116 2.20", "Cl113": "H107 1.69"}, "bader_charges_e": {"O106": -1.32, "H107": 0.57, "Ti112": 2.11, "Cl113": -0.69}, "gap_eV": {"r²SCAN+rVV10": 2.29, "HSE06-D3(BJ)": 3.53}, "dipole_e_Å": -0.64, "other_bonds_since_the_reactants": "O69–H108 formed, and O79–H108 parted"}, {"state": "the path's end", "is": "a minimum", "energy_eV": -1.19, "lengths_Å": {"H107–Cl113": 1.3, "Ti112–O106": 1.73, "O106–H107": 2.03, "Ti112–Cl113": 3.76}, "stiff_vibrations_per_cm": [1372, 2626, 2697], "bonded_neighbours_Å": {"O106": "Ti112 1.73, Al75 1.81", "H107": "Cl113 1.30", "Ti112": "O106 1.73, Cl114 2.19, Cl115 2.22, Cl116 2.22", "Cl113": "H107 1.30"}, "bader_charges_e": {"O106": -1.26, "H107": 0.34, "Ti112": 2.1, "Cl113": -0.34}, "gap_eV": {"r²SCAN+rVV10": 3.16, "HSE06-D3(BJ)": 4.53}, "dipole_e_Å": -0.67, "other_bonds_since_the_reactants": "O69–H108 formed, and O79–H108 parted"}, {"state": "the surface after the step", "is": "a minimum", "lengths_Å": {"Ti112–O106": 1.7}, "stiff_vibrations_per_cm": [1363, 2683], "bonded_neighbours_Å": {"O106": "Ti112 1.70, Al75 1.79", "Ti112": "O106 1.70, Cl114 2.20, Cl115 2.23, Cl116 2.23"}, "bader_charges_e": {"O106": -1.23, "Ti112": 2.11}, "gap_eV": {"r²SCAN+rVV10": 3.37, "HSE06-D3(BJ)": 4.75}, "band_edges_from_the_vacuum_eV": {"r²SCAN+rVV10": {"highest_filled": -7.24, "lowest_empty": -3.87}, "HSE06-D3(BJ)": {"highest_filled": -8.15, "lowest_empty": -3.4}}, "dipole_e_Å": -0.62, "other_bonds_since_the_reactants": "O69–H108 formed, and O79–H108 parted"}, {"state": "the leaving gas", "is": "a molecule of HCl", "lengths_Å": {"H107–Cl113": 1.28}, "stiff_vibrations_per_cm": [2972], "bonded_neighbours_Å": {"H107": "Cl113 1.28", "Cl113": "H107 1.28"}, "bader_charges_e": {"H107": 0.29, "Cl113": -0.29}, "homo_lumo_gap_eV": {"r²SCAN+rVV10": 7.77, "HSE06-D3(BJ)": 8.29}}]}, "structures": {"about": "Positions in Å of the reacting groups and the atoms that hold them, with the vacuum along +z. The slab is periodic in its plane, so two bonded atoms may be printed a cell apart. The minima and saddles are r²SCAN+rVV10's.", "the path's start": "Al75 9.14 2.50 15.68; O106 9.94 2.32 17.33; H107 9.55 1.52 17.71; Ti112 11.71 2.31 18.24; Cl113 11.06 0.07 18.57; Cl114 11.97 2.69 20.38; Cl115 11.79 4.46 17.59; Cl116 13.62 1.71 17.26", "the saddle": "Al75 9.16 2.49 15.65; O106 10.27 2.30 17.12; H107 10.42 1.22 17.32; Ti112 11.69 2.86 18.15; Cl113 11.11 -0.21 17.87; Cl114 11.30 2.61 20.27; Cl115 11.72 5.01 17.80; Cl116 13.69 2.16 17.55", "the path's end": "Al75 9.24 2.51 15.74; O106 10.34 2.54 17.17; H107 10.63 0.64 17.81; Ti112 11.64 3.24 18.09; Cl113 11.00 -0.46 18.39; Cl114 11.18 3.02 20.22; Cl115 11.92 5.39 17.63; Cl116 13.49 2.12 17.59"}, "notes_on_the_results": {"doubts": ["By the path's start, O79–H108 parted too. The equation doesn't show that, and the energies include it."]}, "run_times": ["search for the step's paths with the learned potential PET-MAD and D3(BJ) (116 atoms): 5,460 s on 16 vCPUs (AMD EPYC).", "first guesses at the step's saddles with the learned potential PET-MAD and D3(BJ) (116 atoms): 479 s on 16 vCPUs (AMD EPYC).", "searches for saddles and their ends with a learned potential, and not DFT, 3 runs (116 atoms): 31 to 311 s each on one shared H100.", "turning groups about their bonds, with no energies: 2 s on 4 vCPUs (AMD EPYC).", "relaxations with a learned potential, and not DFT, 2 runs (114 to 116 atoms): 21 to 35 s each on one shared H100.", "checks of the proposed structures with the learned potential PET-MAD and D3(BJ), 2 runs (116 atoms): 49 to 540 s each on 8 vCPUs (AMD EPYC, Intel Xeon).", "r²SCAN+rVV10 relaxation in our DFT code, with the learned potential PET-MAD choosing the steps, 10 runs (111 to 116 atoms): 37 to 136 s each on 16 vCPUs (AMD EPYC, Intel Xeon).", "r²SCAN+rVV10 single point in our DFT code, with a search for lower electronic states, 13 runs (111 to 116 atoms): 59 to 221 s each on 16 vCPUs (AMD EPYC, AMD EPYC 9755, Intel Xeon, Intel Xeon 6975P-C).", "r²SCAN+rVV10 relaxation of a molecule in our DFT code, with the learned potential PET-MAD choosing the steps, 2 runs (2 to 5 atoms): 11 to 19 s each on 8 vCPUs (AMD EPYC).", "r²SCAN+rVV10 single point of a molecule in our DFT code, with a search for lower electronic states, 2 runs (2 to 5 atoms): 22 to 27 s each on 8 vCPUs (AMD EPYC, AMD EPYC 9755).", "r²SCAN+rVV10 search for saddles and their ends in our DFT code, with the learned potential PET-MAD choosing the steps (116 atoms): 1,316 s on 16 vCPUs (AMD EPYC).", "search for the lowest product with the learned potential PET-MAD and D3(BJ) (116 atoms): 728 s on 16 vCPUs (AMD EPYC).", "relaxations with the learned potential PET-MAD and D3(BJ) (114 atoms): 121 s on 16 vCPUs (AMD EPYC).", "rev-vdW-DF2 single point of a molecule in our DFT code, with a search for lower electronic states, 2 runs (2 to 5 atoms): 13 to 17 s each on 8 vCPUs (AMD EPYC, AMD EPYC 9755).", "RPBE single point of a molecule in our DFT code, with a search for lower electronic states, 2 runs (2 to 5 atoms): 7 s each on 8 vCPUs (AMD EPYC).", "HSE06-D3(BJ) single point of a molecule in our DFT code, with a search for lower electronic states, 2 runs (2 to 5 atoms): 10 to 30 s each on 8 vCPUs (AMD EPYC, AMD EPYC 9755).", "ωB97M-V single point of a molecule in our DFT code, with a search for lower electronic states, 2 runs (2 to 5 atoms): 43 to 73 s each on 8 vCPUs (AMD EPYC, AMD EPYC 9755).", "rev-vdW-DF2 single point in our DFT code, with a search for lower electronic states (111 atoms): 44 s on 16 vCPUs (AMD EPYC).", "RPBE single point in our DFT code, with a search for lower electronic states (111 atoms): 27 s on 16 vCPUs (AMD EPYC).", "HSE06-D3(BJ) single point in our DFT code, with a search for lower electronic states (111 atoms): 17 s on one H200.", "ωB97M-V single point in our DFT code, with a search for lower electronic states (111 atoms): 23 s on one H200.", "rev-vdW-DF2 single points on 4 structures in our DFT code, with a search for lower electronic states (116 atoms): 159 s on 16 vCPUs (AMD EPYC).", "RPBE single points on 4 structures in our DFT code, with a search for lower electronic states (116 atoms): 248 s on 16 vCPUs (Intel Xeon).", "HSE06-D3(BJ) single points on 4 structures in our DFT code, with a search for lower electronic states (116 atoms): 1,108 s on 16 vCPUs (Intel Xeon).", "ωB97M-V single points on 4 structures in our DFT code, with a search for lower electronic states (116 atoms): 1,225 s on 16 vCPUs (AMD EPYC).", "r²SCAN+rVV10 force constants by finite differences in our DFT code, 5 runs (111 to 116 atoms): 309 to 887 s each on 16 vCPUs (AMD EPYC 9755, Intel Xeon).", "r²SCAN+rVV10 force constants by finite differences in our DFT code, 2 runs (2 to 5 atoms): 32 to 121 s each on 8 vCPUs (AMD EPYC, AMD EPYC 9755)."]}